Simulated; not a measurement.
{"material": "amorphous SiO₂/largely crystalline HfO₂ with an oxide layer of 75% P and 25% In", "family": "dipole layers between amorphous silica and largely crystalline hafnia", "design": {"dopant": "P", "codopant": "In", "share": 25}, "added_cations_1e14_per_cm2": {"In": 1.81, "P": 5.44}, "method": "Learned potentials made this structure. NEP89 quenched the two films, and PET-MAD relaxed them, and then, with every mass set to 25 u, melted the middle of the stack at 5000 K, held it at 3200 K for 4.5 ps, cooled it to 1400 K in 9 ps and then to 100 K, and relaxed it. r²SCAN at 500 eV (PAW, Γ point, dipole correction) then relaxed it for up to 12 steps, towards 0.12 eV/Å. Atoms tagged 0 stayed where the potentials put them, and those tagged 2 moved as one body. The undoped stacks' and crystalline oxides' values were calculated beforehand in the DFT code, with the same PAW files. A threshold shift is the vacuum step of a blank, which is the same stack with a layer of HfO₂, less this stack's. In trials with P alone, no chain of bonds joined the silica to the hafnia in 3 of 16 cells. The shift of such a cell is that of two separate faces with the oxide between them, and not of a bonded gate stack.", "check_against_measurements": "This method missed its check: for six elements, differences between mean shifts were 0.32 V off, where 0.25 was allowed and predicting no change gives 0.44. That supports a large change's direction, and not its size. The other quantities are unchecked. No measured shift was compared for In. No measured shift was compared for P.", "limits": "There is no silicon channel, gate metal or fixed charge, and the layer was put at the interface by hand. The potentials have no explicit long-range electrostatics. PET-MAD's energies favour large dipoles more than r²SCAN's do, so it probably exaggerates differences between layers. The slab's free faces can set its gap. The melt's height is fixed by an assumed volume for each oxide, which the added thickness mostly repeats.", "note": "This is one small glass. Its step scatters from glass to glass by 0.6 to 1.2 V, depending on the layer, so only the mean of many is a prediction. A state's shares are as the DFT code divides it among the atoms, and another division would give other shares.", "zero_of_the_shifts": "The blank only adds HfO₂ to HfO₂, which should shift nothing, yet its vacuum step lies 0.26 ± 0.05 V from that of the stack with no layer, for an unknown cause. So the zero of these shifts is unsure by about that much, and those from the blank were mostly more negative than the measured ones.", "threshold_shift_of_all_cells_V": {"mean": -0.354, "standard_error": 0.098, "cells": 124, "mean_from_the_stack_with_no_layer": -0.081}, "r2SCAN": {"vacuum_step_hafnia_less_silica_eV": -0.379, "slab_gap_eV": 3.264, "highest_filled_state_shares": {"Si": 0.0, "O": 0.96, "Hf": 0.04, "P": 0.0, "In": 0.0}, "lowest_empty_state_shares": {"Si": 0.05, "O": 0.55, "Hf": 0.04, "P": 0.05, "In": 0.31}, "threshold_shift_V": -1.147, "largest_force_left_eV_per_angstrom": 0.112, "dopants": {"In": {"effective_coordination_number": 5.16, "oxygen_bond_angstrom": 2.146, "share_of_its_oxygens_on_Si": 0.27, "share_of_its_oxygens_on_Hf": 0.27}, "P": {"effective_coordination_number": 3.86, "oxygen_bond_angstrom": 1.536, "share_of_its_oxygens_on_Si": 0.18, "share_of_its_oxygens_on_Hf": 0.45}}, "Si_O_Si_bridges": 46, "oxygens_on_one_Si": 5, "O_O_bonds": 0}, "structure_from_the_learned_potentials": {"cell_angstrom": [10.5, 10.5, 30.0], "elements": "Si Si O O Si O Si O Si Si O O O O O O Si O O Si O O Si O O O O O Si O O O O Si O O Si Si O O Si O Si Si O O Si Si O O O O O O Si O O O O O O O Si O O Si O Si Si O O Si O O O Hf Hf O Hf Hf O Hf Hf O O O O O O Hf O O O O O O O O O Hf Hf O O O Hf Hf O O O Hf O O O O Hf O Hf O O Hf Hf O Hf Hf Hf Hf O O O O O Hf O Hf O O O O O Hf O O O Hf O O O O P O P O P O O P O O O P O O O In O O In P O O", "tags": "10101111000111100010000110110000000110011110001110101001110001100001000111221222111212212211122122212112111212222121112212112121112222112121112211111111111111111111111111", "positions_angstrom": [[1.88, 4.916, 13.17], [3.743, 7.962, 6.157], [0.574, 5.319, 12.304], [6.683, 7.696, 8.052], [9.95, 5.21, 11.068], [1.391, 8.026, 9.391], [6.81, 9.638, 11.897], [2.696, 5.61, 9.23], [7.82, 4.75, 7.21], [2.595, 2.684, 7.486], [5.491, 1.182, 6.323], [3.938, 6.768, 16.096], [5.923, 5.245, 12.469], [5.608, 0.132, 12.77], [6.23, 9.796, 10.366], [7.615, 5.301, 8.728], [2.109, 6.927, 8.466], [10.08, 1.79, 8.322], [6.248, 6.714, 10.456], [6.416, 6.373, 8.936], [4.412, 10.348, 8.285], [3.906, 3.559, 7.805], [4.159, 0.345, 6.749], [8.242, 10.456, 11.968], [7.004, 8.027, 12.348], [9.396, 4.462, 7.046], [4.624, 2.728, 12.486], [4.349, 1.023, 10.602], [6.806, 7.455, 6.44], [1.114, 6.364, 7.334], [6.284, 1.548, 8.819], [2.072, 2.208, 8.922], [2.573, 7.153, 5.304], [4.028, 4.717, 8.926], [5.128, 5.672, 8.273], [10.427, 3.818, 10.225], [10.272, 7.972, 9.495], [6.64, 1.864, 7.254], [7.368, 5.939, 6.184], [3.286, 5.059, 12.4], [2.872, 2.927, 15.019], [8.444, 5.597, 11.74], [9.801, 10.47, 11.426], [9.496, 8.738, 6.512], [3.752, 9.564, 5.857], [1.523, 3.654, 6.813], [4.324, 1.12, 12.206], [0.446, 2.342, 9.565], [4.616, 4.174, 10.334], [0.493, 5.216, 5.117], [7.785, 4.575, 15.367], [6.892, 3.44, 6.977], [1.859, 3.434, 13.83], [9.544, 8.254, 8.073], [1.056, 6.641, 5.742], [10.04, 6.457, 10.031], [9.843, 9.123, 10.534], [3.807, 1.662, 14.668], [3.296, 7.754, 7.721], [2.926, 1.389, 6.595], [8.011, 1.134, 6.857], [10.478, 1.257, 10.696], [4.664, 4.298, 11.945], [10.473, 7.84, 5.559], [5.292, 7.533, 5.824], [9.605, 1.288, 6.828], [10.063, 10.273, 6.447], [5.348, 0.392, 9.5], [0.107, 3.94, 6.109], [7.954, 8.522, 5.97], [10.096, 2.412, 5.72], [6.983, 6.381, 11.848], [0.35, 7.27, 19.008], [3.328, 4.652, 19.852], [2.022, 4.018, 23.066], [8.742, 0.517, 24.448], [1.146, 9.118, 18.516], [4.74, 7.523, 22.873], [3.495, 0.519, 24.458], [6.156, 2.268, 23.348], [1.328, 8.794, 16.596], [0.208, 2.526, 17.572], [10.055, 3.772, 20.693], [9.992, 4.021, 22.862], [0.7, 2.121, 21.166], [9.991, 0.52, 22.866], [4.791, 2.272, 24.824], [3.058, 9.877, 18.253], [4.741, 0.523, 22.87], [0.908, 5.769, 23.348], [0.804, 5.703, 21.092], [7.738, 0.198, 20.303], [8.631, 2.441, 21.31], [9.99, 7.52, 22.863], [2.021, 7.521, 23.068], [1.03, 0.726, 17.791], [10.039, 2.272, 24.822], [7.599, 9.27, 24.872], [7.598, 5.765, 24.877], [7.272, 2.201, 19.838], [6.156, 9.269, 23.35], [4.203, 9.562, 15.908], [9.299, 8.651, 14.556], [2.348, 2.269, 24.883], [9.911, 7.303, 20.758], [9.795, 0.623, 20.732], [6.052, 7.497, 18.399], [2.349, 9.27, 24.882], [0.392, 9.248, 21.103], [3.493, 7.519, 24.46], [7.27, 0.519, 23.056], [4.741, 4.027, 22.872], [2.021, 0.519, 23.07], [5.965, 5.781, 21.116], [0.908, 2.269, 23.351], [6.004, 2.487, 21.347], [7.71, 9.339, 18.798], [6.48, 4.072, 19.267], [10.04, 9.265, 24.822], [8.745, 7.516, 24.449], [7.108, 6.036, 19.398], [7.598, 2.267, 24.871], [2.679, 0.38, 16.48], [1.865, 5.723, 19.14], [0.907, 9.268, 23.351], [4.324, 8.309, 17.607], [7.271, 4.019, 23.058], [2.888, 7.434, 18.715], [0.61, 4.08, 18.836], [9.402, 2.21, 19.094], [7.268, 7.517, 23.064], [3.493, 4.019, 24.459], [10.04, 5.766, 24.819], [8.744, 4.016, 24.447], [2.042, 2.495, 16.336], [9.708, 9.84, 18.974], [4.79, 5.77, 24.834], [9.307, 2.751, 16.175], [2.348, 5.77, 24.879], [4.969, 4.106, 20.75], [8.069, 7.848, 20.067], [8.83, 5.455, 20.384], [4.792, 9.272, 24.828], [6.154, 5.767, 23.355], [1.548, 0.302, 14.736], [7.008, 1.274, 17.912], [2.01, 5.973, 14.543], [2.872, 0.325, 12.566], [8.307, 3.015, 14.984], [8.951, 3.063, 13.668], [5.504, 0.959, 18.158], [2.022, 5.398, 16.993], [2.973, 5.651, 15.857], [4.661, 1.33, 16.94], [7.541, 7.037, 15.402], [8.034, 8.59, 15.397], [7.042, 2.168, 15.136], [8.271, 8.94, 16.856], [9.856, 6.065, 15.656], [1.697, 10.143, 13.386], [8.167, 5.785, 17.534], [1.859, 8.632, 13.52], [6.942, 9.432, 14.788], [0.599, 7.728, 15.034], [5.628, 9.904, 18.347], [5.049, 1.686, 19.378], [5.653, 0.566, 15.091], [8.409, 5.833, 16.049], [3.702, 4.346, 15.4], [0.339, 10.372, 12.679]]}, "structure_after_r2SCAN": {"cell_angstrom": [10.5, 10.5, 30.0], "elements": "Si Si O O Si O Si O Si Si O O O O O O Si O O Si O O Si O O O O O Si O O O O Si O O Si Si O O Si O Si Si O O Si Si O O O O O O Si O O O O O O O Si O O Si O Si Si O O Si O O O Hf Hf O Hf Hf O Hf Hf O O O O O O Hf O O O O O O O O O Hf Hf O O O Hf Hf O O O Hf O O O O Hf O Hf O O Hf Hf O Hf Hf Hf Hf O O O O O Hf O Hf O O O O O Hf O O O Hf O O O O P O P O P O O P O O O P O O O In O O In P O O", "tags": "10101111000111100010000110110000000110011110001110101001110001100001000111221222111212212211122122212112111212222121112212112121112222112121112211111111111111111111111111", "positions_angstrom": [[2.022, 4.718, 13.035], [3.743, 7.962, 6.157], [0.679, 5.192, 12.266], [6.683, 7.696, 8.052], [10.024, 5.153, 11.048], [1.4, 8.035, 9.377], [6.922, 9.57, 11.785], [2.698, 5.607, 9.233], [7.82, 4.75, 7.21], [2.595, 2.684, 7.486], [5.491, 1.182, 6.323], [4.31, 6.417, 15.833], [6.025, 5.215, 12.434], [5.768, -0.027, 12.732], [6.322, 9.752, 10.273], [7.615, 5.301, 8.728], [2.109, 6.927, 8.466], [10.08, 1.79, 8.322], [6.28, 6.686, 10.457], [6.416, 6.373, 8.936], [4.412, 10.348, 8.285], [3.906, 3.559, 7.805], [4.159, 0.345, 6.749], [8.318, 10.429, 11.938], [7.154, 7.979, 12.259], [9.396, 4.462, 7.046], [4.831, 2.722, 12.4], [4.476, 0.971, 10.71], [6.806, 7.455, 6.44], [1.114, 6.364, 7.334], [6.284, 1.548, 8.819], [2.072, 2.208, 8.922], [2.573, 7.153, 5.304], [4.028, 4.717, 8.926], [5.128, 5.672, 8.273], [10.444, 3.768, 10.198], [10.285, 7.94, 9.488], [6.64, 1.864, 7.254], [7.368, 5.939, 6.184], [3.381, 4.961, 12.229], [3.171, 2.618, 14.704], [8.53, 5.54, 11.716], [9.879, 10.416, 11.424], [9.496, 8.738, 6.512], [3.752, 9.564, 5.857], [1.523, 3.654, 6.813], [4.417, 1.066, 12.358], [0.469, 2.301, 9.566], [4.727, 4.141, 10.254], [0.493, 5.216, 5.117], [8.254, 4.158, 15.072], [6.892, 3.44, 6.977], [2.078, 3.191, 13.62], [9.544, 8.254, 8.073], [1.056, 6.641, 5.742], [10.113, 6.41, 10.014], [9.841, 9.074, 10.521], [4.127, 1.376, 14.168], [3.296, 7.754, 7.721], [2.926, 1.389, 6.595], [8.011, 1.134, 6.857], [10.56, 1.187, 10.679], [4.808, 4.249, 11.862], [10.473, 7.84, 5.559], [5.292, 7.533, 5.824], [9.605, 1.288, 6.828], [10.063, 10.273, 6.447], [5.367, 0.382, 9.518], [0.107, 3.94, 6.109], [7.954, 8.522, 5.97], [10.096, 2.412, 5.72], [7.077, 6.341, 11.813], [0.771, 6.903, 18.75], [3.766, 4.279, 19.592], [2.522, 3.647, 22.765], [9.241, 0.146, 24.146], [1.65, 8.761, 18.491], [5.24, 7.151, 22.571], [3.995, 0.148, 24.156], [6.656, 1.897, 23.046], [1.755, 8.521, 16.478], [0.658, 2.165, 17.349], [10.487, 3.418, 20.425], [10.492, 3.65, 22.56], [1.15, 1.769, 20.859], [10.491, 0.148, 22.564], [5.291, 1.901, 24.522], [3.542, 9.515, 18.077], [5.24, 0.151, 22.568], [1.408, 5.398, 23.046], [1.248, 5.33, 20.814], [8.19, -0.158, 20.026], [9.071, 2.068, 21.023], [10.489, 7.149, 22.561], [2.521, 7.15, 22.766], [1.533, 0.432, 17.744], [10.539, 1.9, 24.52], [8.099, 8.899, 24.57], [8.098, 5.394, 24.575], [7.701, 1.832, 19.533], [6.655, 8.898, 23.048], [4.512, 9.214, 15.651], [9.608, 8.26, 14.269], [2.848, 1.898, 24.582], [10.312, 6.881, 20.477], [10.249, 0.3, 20.457], [6.342, 6.979, 18.107], [2.849, 8.898, 24.581], [0.929, 8.878, 20.73], [3.993, 7.148, 24.158], [7.77, 0.148, 22.755], [5.241, 3.655, 22.571], [2.52, 0.148, 22.768], [6.429, 5.399, 20.832], [1.408, 1.897, 23.05], [6.449, 2.108, 21.034], [8.23, 9.022, 18.517], [6.886, 3.689, 18.968], [10.54, 8.894, 24.521], [9.244, 7.144, 24.147], [7.506, 5.655, 19.098], [8.097, 1.895, 24.569], [3.024, -0.048, 16.317], [2.303, 5.354, 18.912], [1.407, 8.897, 23.049], [4.72, 7.917, 17.35], [7.771, 3.648, 22.756], [3.3, 7.088, 18.527], [1.059, 3.705, 18.59], [9.806, 1.865, 18.803], [7.767, 7.146, 22.762], [3.993, 3.648, 24.157], [10.539, 5.395, 24.518], [9.244, 3.645, 24.145], [2.492, 2.098, 16.065], [10.158, 9.517, 18.689], [5.29, 5.398, 24.532], [9.785, 2.35, 15.895], [2.847, 5.398, 24.577], [5.413, 3.735, 20.481], [8.502, 7.472, 19.715], [9.262, 5.089, 20.106], [5.292, 8.9, 24.527], [6.653, 5.395, 23.054], [1.797, 0.005, 14.632], [7.477, 0.881, 17.588], [2.283, 5.709, 14.419], [2.945, 0.109, 12.383], [8.778, 2.598, 14.712], [9.423, 2.643, 13.393], [5.978, 0.542, 17.815], [2.453, 5.01, 16.804], [3.325, 5.316, 15.622], [5.107, 0.98, 16.618], [7.915, 6.6, 15.136], [8.401, 8.15, 15.183], [7.519, 1.75, 14.864], [8.781, 8.411, 16.631], [10.264, 5.719, 15.427], [1.835, 9.919, 13.236], [8.56, 5.346, 17.259], [1.989, 8.402, 13.292], [7.246, 8.995, 14.74], [0.931, 7.494, 14.927], [6.125, 9.482, 17.919], [5.524, 1.212, 19.063], [6.062, 0.189, 14.875], [8.82, 5.422, 15.78], [4.021, 4.021, 15.084], [0.436, 10.228, 12.641]]}, "run_times": ["melt and quench of 2 cells with the learned potential PET-MAD, 64 runs (170 atoms): 2,141 to 4,055 s each on 4 vCPUs (AMD EPYC, Intel Xeon).", "r²SCAN relaxation, 128 runs (170 atoms): 120 to 1,456 s each on 16 vCPUs (AMD EPYC, Intel Xeon).", "HSE06 single point, 4 runs (170 atoms): 403 to 1,291 s each on 16 vCPUs (AMD EPYC, Intel Xeon)."]}